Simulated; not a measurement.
{"material": "amorphous SiO₂/largely crystalline HfO₂ with an oxide layer of 50% B and 50% La", "family": "dipole layers between amorphous silica and largely crystalline hafnia", "design": {"dopant": "B", "codopant": "La", "share": 50}, "added_cations_1e14_per_cm2": {"B": 3.63, "La": 3.63}, "method": "Learned potentials made this structure. NEP89 quenched the two films, and PET-MAD relaxed them, and then, with every mass set to 25 u, melted the middle of the stack at 5000 K, held it at 3200 K for 4.5 ps, cooled it to 1400 K in 9 ps and then to 100 K, and relaxed it. r²SCAN at 500 eV (PAW, Γ point, dipole correction) then relaxed it for up to 12 steps, towards 0.12 eV/Å. Atoms tagged 0 stayed where the potentials put them, and those tagged 2 moved as one body. The undoped stacks' and crystalline oxides' values were calculated beforehand in the DFT code, with the same PAW files. A threshold shift is the vacuum step of a blank, which is the same stack with a layer of HfO₂, less this stack's.", "check_against_measurements": "This method missed its check: for six elements, differences between mean shifts were 0.32 V off, where 0.25 was allowed and predicting no change gives 0.44. That supports a large change's direction, and not its size. The other quantities are unchecked.", "limits": "There is no silicon channel, gate metal or fixed charge, and the layer was put at the interface by hand. The potentials have no explicit long-range electrostatics. PET-MAD's energies favour large dipoles more than r²SCAN's do, so it probably exaggerates differences between layers. The slab's free faces can set its gap. The melt's height is fixed by an assumed volume for each oxide, which the added thickness mostly repeats.", "note": "This is one small glass. Its step scatters from glass to glass by 0.6 to 1.2 V, depending on the layer, so only the mean of many is a prediction. A state's shares are as the DFT code divides it among the atoms, and another division would give other shares.", "zero_of_the_shifts": "The blank only adds HfO₂ to HfO₂, which should shift nothing, yet its vacuum step lies 0.26 ± 0.05 V from that of the stack with no layer, for an unknown cause. So the zero of these shifts is unsure by about that much, and those from the blank were mostly more negative than the measured ones.", "threshold_shift_of_all_cells_V": {"mean": -0.439, "standard_error": 0.071, "cells": 127, "mean_from_the_stack_with_no_layer": -0.179}, "r2SCAN": {"vacuum_step_hafnia_less_silica_eV": -2.427, "slab_gap_eV": 3.586, "highest_filled_state_shares": {"O": 0.93, "Si": 0.03, "Hf": 0.0, "B": 0.0, "La": 0.04}, "lowest_empty_state_shares": {"O": 0.39, "Si": 0.0, "Hf": 0.6, "B": 0.0, "La": 0.0}, "threshold_shift_V": 1.151, "largest_force_left_eV_per_angstrom": 0.116, "dopants": {"B": {"effective_coordination_number": 2.94, "oxygen_bond_angstrom": 1.37, "share_of_its_oxygens_on_Si": 0.09, "share_of_its_oxygens_on_Hf": 0.73}, "La": {"effective_coordination_number": 4.96, "oxygen_bond_angstrom": 2.403, "share_of_its_oxygens_on_Si": 0.65, "share_of_its_oxygens_on_Hf": 0.4}}, "Si_O_Si_bridges": 41, "oxygens_on_one_Si": 14, "O_O_bonds": 0}, "structure_from_the_learned_potentials": {"cell_angstrom": [10.5, 10.5, 29.0], "elements": "O O O O O O Si O Si Si Si O O O O O Si Si Si O O O O O O Si Si Si O O O Si O O O O Si O O O O Si O O O O Si Si O O Si Si O O Si O O O O O Si Si Si Si O O O Si O O O Si O O Hf O O Hf Hf Hf O O O Hf O O O O Hf O O O Hf O O Hf O O O O Hf O Hf O O Hf O O O O O O Hf Hf Hf O Hf Hf O O O Hf Hf O Hf O O O Hf O Hf O O O O O O O O Hf Hf O O Hf O B O O O La O O B B O La La O La O O O O B", "tags": "01000110010010111010110110011101111010000110111101110000110000011010101022221112112112212212212122211122122221112211111112221112121121212122221111111111111111111111", "positions_angstrom": [[2.609, 7.785, 8.221], [7.25, 6.461, 12.205], [5.663, 5.964, 8.438], [4.306, 8.141, 6.273], [8.296, 1.01, 6.109], [9.84, 2.541, 18.72], [9.277, 3.142, 11.03], [8.242, 5.737, 7.433], [5.286, 4.387, 8.372], [0.508, 7.265, 11.834], [10.488, 8.053, 6.387], [6.395, 3.799, 7.362], [9.773, 2.47, 12.419], [2.153, 3.563, 5.653], [5.407, 3.956, 9.919], [0.261, 0.425, 10.544], [4.948, 4.085, 11.467], [8.825, 5.439, 5.946], [1.27, 7.287, 8.995], [3.838, 4.085, 7.71], [4.099, 1.51, 9.176], [1.744, 6.556, 12.587], [0.274, 1.742, 5.943], [8.341, 10.014, 10.377], [2.725, 9.43, 14.46], [6.728, 1.001, 6.44], [0.624, 3.317, 6.187], [3.876, 8.304, 14.713], [7.839, 6.732, 9.709], [8.686, 2.031, 10.008], [6.477, 1.127, 8.068], [5.351, 0.514, 9.058], [5.354, 3.119, 14.811], [6.548, 9.101, 12.359], [5.866, 0.317, 10.569], [6.797, 8.0, 7.457], [1.143, 4.077, 9.238], [1.538, 8.068, 5.869], [9.853, 0.628, 8.137], [2.889, 5.972, 6.198], [6.051, 10.086, 6.016], [3.21, 5.978, 13.005], [2.31, 3.12, 9.846], [4.785, 4.361, 5.293], [2.833, 0.699, 11.361], [1.451, 5.681, 9.183], [3.262, 1.968, 10.488], [9.428, 0.609, 9.718], [9.567, 6.902, 5.649], [0.005, 3.892, 10.316], [7.148, 10.311, 11.451], [8.255, 5.951, 11.073], [9.976, 4.324, 5.617], [4.895, 9.647, 8.337], [7.15, 6.618, 8.25], [6.222, 2.207, 5.456], [4.153, 7.317, 13.42], [1.086, 7.944, 10.474], [7.487, 4.775, 5.184], [0.604, 3.731, 7.741], [3.409, 4.463, 6.176], [5.507, 8.925, 7.019], [6.265, 3.812, 5.742], [6.416, 4.218, 14.156], [3.978, 5.368, 11.703], [0.049, 7.833, 8.039], [8.18, 4.347, 11.034], [2.859, 7.511, 6.637], [9.778, 6.322, 11.493], [9.984, 9.557, 6.038], [7.365, 0.973, 12.596], [9.77, 0.587, 6.53], [8.766, 3.781, 21.802], [1.774, 9.032, 21.809], [7.017, 10.446, 22.288], [3.517, 1.386, 23.816], [10.427, 9.32, 14.994], [3.507, 1.054, 18.238], [1.893, 3.598, 19.707], [5.268, 2.533, 23.39], [5.484, 4.951, 17.924], [1.717, 4.582, 17.992], [3.522, 9.077, 23.767], [1.514, 8.638, 16.112], [5.358, 8.976, 14.892], [1.77, 6.31, 22.0], [7.02, 6.637, 23.812], [0.566, 7.027, 16.661], [7.018, 5.196, 22.286], [1.769, 3.782, 21.805], [10.269, 7.861, 19.269], [5.272, 3.779, 21.803], [3.518, 10.445, 22.291], [6.976, 10.25, 20.226], [8.768, 9.03, 21.806], [6.664, 7.537, 13.675], [0.02, 6.636, 23.814], [5.267, 1.058, 22.002], [7.019, 1.387, 23.812], [0.115, 4.812, 20.148], [0.308, 6.089, 18.351], [6.102, 5.741, 14.629], [8.768, 2.534, 23.387], [3.52, 3.828, 23.761], [3.47, 5.167, 20.046], [1.771, 7.781, 23.392], [1.769, 1.06, 22.001], [0.018, 1.388, 23.814], [3.521, 6.635, 23.812], [3.466, 10.059, 20.011], [6.97, 0.569, 15.328], [6.964, 5.064, 20.124], [0.019, 10.447, 22.29], [3.519, 5.196, 22.286], [8.702, 9.262, 19.59], [10.434, 8.448, 12.835], [5.4, 3.545, 19.449], [6.941, 6.285, 18.234], [8.313, 9.876, 17.774], [4.513, 7.237, 19.344], [2.696, 1.649, 16.36], [5.27, 7.782, 23.388], [1.769, 2.533, 23.39], [0.018, 9.078, 23.765], [5.394, 9.048, 19.719], [7.134, 7.846, 19.502], [4.777, 2.456, 17.756], [8.769, 1.057, 21.999], [1.53, 9.019, 19.652], [5.267, 9.03, 21.803], [6.714, 9.618, 16.656], [5.152, 10.072, 17.924], [5.27, 6.308, 21.997], [7.098, 2.594, 19.44], [7.016, 9.079, 23.762], [1.08, 1.651, 14.545], [7.019, 3.83, 23.764], [7.903, 3.754, 14.538], [0.016, 3.829, 23.761], [0.019, 5.197, 22.287], [8.77, 7.782, 23.391], [8.77, 6.309, 22.0], [10.5, 10.235, 20.156], [8.622, 3.81, 19.686], [6.112, 4.007, 12.559], [1.42, 1.643, 15.833], [2.155, 7.019, 19.257], [3.076, 4.977, 14.226], [8.477, 8.133, 14.269], [8.937, 1.844, 14.471], [1.937, 9.676, 17.78], [3.232, 7.511, 15.965], [0.338, 1.956, 18.048], [3.405, 6.48, 19.509], [6.809, 7.61, 16.788], [1.059, 0.304, 12.558], [5.357, 0.964, 13.731], [3.605, 2.48, 19.877], [3.845, 4.236, 16.196], [0.281, 1.688, 16.706], [8.805, 5.372, 18.222], [4.141, 2.695, 11.694], [1.528, 1.785, 18.751], [9.733, 8.582, 14.078]]}, "structure_after_r2SCAN": {"cell_angstrom": [10.5, 10.5, 29.0], "elements": "O O O O O O Si O Si Si Si O O O O O Si Si Si O O O O O O Si Si Si O O O Si O O O O Si O O O O Si O O O O Si Si O O Si Si O O Si O O O O O Si Si Si Si O O O Si O O O Si O O Hf O O Hf Hf Hf O O O Hf O O O O Hf O O O Hf O O Hf O O O O Hf O Hf O O Hf O O O O O O Hf Hf Hf O Hf Hf O O O Hf Hf O Hf O O O Hf O Hf O O O O O O O O Hf Hf O O Hf O B O O O La O O B B O La La O La O O O O B", "tags": "01000110010010111010110110011101111010000110111101110000110000011010101022221112112112212212212122211122122221112211111112221112121121212122221111111111111111111111", "positions_angstrom": [[2.609, 7.785, 8.221], [7.231, 6.519, 12.34], [5.663, 5.964, 8.438], [4.306, 8.141, 6.273], [8.296, 1.01, 6.109], [9.625, 3.253, 18.624], [9.185, 3.229, 10.978], [8.242, 5.737, 7.433], [5.286, 4.387, 8.372], [0.401, 7.447, 11.754], [10.488, 8.053, 6.387], [6.395, 3.799, 7.362], [9.661, 2.557, 12.369], [2.153, 3.563, 5.653], [5.408, 3.968, 9.912], [0.23, 0.565, 10.496], [4.867, 4.266, 11.398], [8.825, 5.439, 5.946], [1.264, 7.314, 8.982], [3.838, 4.085, 7.71], [4.066, 1.54, 9.163], [1.652, 6.769, 12.488], [0.274, 1.742, 5.943], [8.314, 10.068, 10.307], [2.51, 9.771, 14.151], [6.728, 1.001, 6.44], [0.624, 3.317, 6.187], [3.668, 8.662, 14.468], [7.759, 6.784, 9.744], [8.622, 2.113, 9.942], [6.477, 1.127, 8.068], [5.32, 0.535, 9.037], [5.123, 3.316, 14.701], [6.54, 9.083, 12.243], [5.821, 0.38, 10.565], [6.797, 8.0, 7.457], [1.083, 4.126, 9.23], [1.538, 8.068, 5.869], [9.853, 0.628, 8.137], [2.889, 5.972, 6.198], [6.051, 10.086, 6.016], [3.127, 6.218, 12.822], [2.228, 3.139, 9.821], [4.785, 4.361, 5.293], [2.898, 0.822, 11.445], [1.438, 5.715, 9.206], [3.222, 2.042, 10.455], [9.38, 0.689, 9.683], [9.567, 6.902, 5.649], [-0.072, 3.978, 10.293], [7.127, 10.323, 11.393], [8.174, 6.046, 11.133], [9.976, 4.324, 5.617], [4.895, 9.647, 8.337], [7.15, 6.618, 8.25], [6.222, 2.207, 5.456], [4.014, 7.562, 13.294], [1.011, 8.065, 10.396], [7.487, 4.775, 5.184], [0.604, 3.731, 7.741], [3.409, 4.463, 6.176], [5.507, 8.925, 7.019], [6.265, 3.812, 5.742], [6.24, 4.384, 14.12], [3.955, 5.6, 11.552], [0.049, 7.833, 8.039], [8.104, 4.439, 11.04], [2.859, 7.511, 6.637], [9.705, 6.442, 11.494], [9.984, 9.557, 6.038], [7.352, 0.992, 12.51], [9.77, 0.587, 6.53], [8.369, 4.497, 21.534], [1.376, 9.748, 21.541], [6.619, 11.161, 22.019], [3.119, 2.102, 23.548], [10.21, 9.866, 14.692], [3.22, 1.701, 18.086], [1.457, 4.25, 19.453], [4.871, 3.249, 23.122], [5.129, 5.58, 17.722], [1.306, 5.219, 17.759], [3.125, 9.793, 23.499], [1.312, 9.182, 15.85], [5.108, 9.397, 14.637], [1.372, 7.026, 21.731], [6.622, 7.352, 23.543], [0.248, 7.65, 16.359], [6.621, 5.911, 22.018], [1.372, 4.498, 21.536], [9.871, 8.539, 18.986], [4.874, 4.495, 21.535], [3.12, 11.161, 22.022], [6.588, 10.892, 19.955], [8.371, 9.746, 21.537], [6.591, 7.713, 13.72], [-0.378, 7.352, 23.545], [4.87, 1.774, 21.733], [6.621, 2.103, 23.544], [-0.283, 5.571, 19.908], [-0.057, 6.752, 18.053], [5.846, 5.888, 14.611], [8.37, 3.249, 23.119], [3.122, 4.544, 23.493], [3.044, 5.862, 19.808], [1.373, 8.497, 23.123], [1.372, 1.776, 21.733], [-0.38, 2.104, 23.546], [3.123, 7.35, 23.544], [3.092, 10.754, 19.775], [6.686, 0.965, 15.115], [6.626, 5.796, 19.86], [-0.379, 11.162, 22.022], [3.122, 5.911, 22.017], [8.314, 9.943, 19.282], [10.359, 8.661, 12.725], [5.063, 4.214, 19.259], [6.614, 6.885, 17.874], [7.996, 10.487, 17.454], [4.077, 7.916, 19.106], [2.404, 2.346, 16.307], [4.872, 8.498, 23.119], [1.371, 3.248, 23.121], [-0.38, 9.794, 23.497], [4.994, 9.683, 19.452], [6.705, 8.544, 19.016], [4.61, 2.99, 17.656], [8.371, 1.773, 21.731], [1.115, 9.694, 19.368], [4.87, 9.746, 21.534], [6.347, 10.103, 16.407], [4.774, 10.629, 17.652], [4.872, 7.023, 21.729], [6.785, 3.283, 19.326], [6.619, 9.794, 23.494], [0.892, 1.959, 14.492], [6.621, 4.545, 23.495], [7.721, 3.952, 14.526], [-0.382, 4.545, 23.492], [-0.379, 5.913, 22.018], [8.372, 8.498, 23.122], [8.372, 7.025, 21.731], [10.09, 10.918, 19.874], [8.279, 4.52, 19.439], [6.004, 4.131, 12.51], [1.146, 2.187, 15.763], [1.728, 7.689, 18.984], [2.936, 5.16, 13.976], [8.419, 8.358, 14.179], [8.756, 2.021, 14.424], [1.602, 10.278, 17.504], [3.001, 7.992, 15.785], [0.048, 2.563, 17.925], [2.976, 7.151, 19.252], [6.601, 8.059, 16.283], [0.947, 0.57, 12.525], [5.176, 1.278, 13.319], [3.227, 3.227, 19.639], [3.692, 4.655, 15.962], [-0.025, 2.298, 16.588], [8.457, 6.0, 17.911], [4.016, 2.902, 11.647], [1.213, 2.338, 18.627], [9.604, 8.9, 13.898]]}, "run_times": ["melt and quench of 2 cells with the learned potential PET-MAD, 64 runs (164 atoms): 2,577 to 6,967 s each on 4 vCPUs (AMD EPYC, Intel Xeon).", "r²SCAN relaxation, 128 runs (164 atoms): 108 to 1,309 s each on 16 vCPUs (AMD EPYC, Intel Xeon).", "HSE06 single point, 4 runs (164 atoms): 462 to 639 s each on 16 vCPUs (AMD EPYC)."]}